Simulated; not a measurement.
{"subject": "Diffusion of one Au adatom on Ni(111)", "series": ["Adatoms on Ni(111), in which the adatom changes", "Au adatoms on metals' close-packed faces, in which the substrate's metal changes"], "substrate": "The cell has Ni₆₄ and one adatom, in 10.05 × 10.05 Å at 60°, and is 22.0 Å high. It was cut from the fcc crystal (a = 3.554 Å in RPBE), with close-packed rows along x, and its lowest 32 atoms are held. In RPBE the slab's moments of over 0.3 μB are all parallel. The clean slab was relaxed in each semilocal method, also from one random shake, which found nothing lower by over 0.02 eV. No other reconstruction was tried, whatever the real face does.", "method": {"RPBE": "Plane-wave PAW in the DFT code, with a cutoff of 420 eV (the middle of a smooth one), 3 × 3 k-points centred on Γ, Gaussian smearing of 0.15 eV extrapolated to zero, and a dipole correction. Spin is collinear, with a free moment. Each site and saddle is converged to 0.03 eV/Å on DFT's own forces, and each saddle's DFT curvature along its path is negative or nearly zero, unless a doubt says otherwise. Forces had an SCF tolerance of 1e-6 eV an atom, which is looser than the default. Each energy had the default, and the program's search for lower electronic states. In a magnetic slab that search keeps the order of the slab's moments.", "r²SCAN+rVV10": "Converged in the same way at its own lattice constant (-2.5%), with a cutoff of 510 eV. Its points began at RPBE's, and it had no search of its own for other sites or paths.", "search": "The learned potential PET-OMat-S v1.0.0, corrected to this case's 9 RPBE points, proposed the structures. From 6 unlike places it found 2 sites and traced 1 path between sites, and 4 exchanges with one surface atom, of which DFT followed the lowest if it came within about 0.6 eV of the hops. Every energy here is DFT's, but which sites a saddle joins, and the stability of each point in other directions, rest on that corrected potential. An exchange that DFT didn't follow can still end far below the adatom's lowest site.", "left_out": "The energies have no zero-point or thermal part, and no spin–orbit coupling. The cell is neutral, and the surface has no defects but those named."}, "known_errors": ["Against 87 measured barriers on flat faces, mostly of metals, r²SCAN+rVV10's median error is 26% (0.08 eV), more often too high than too low, which misses our mark of 20%. Between cases that share an adatom or a substrate and differ by over 0.1 eV, it has the right order in 169 of 186 pairs, with a mean error of 47% of the mean difference. The measurements have errors too, and those of different laboratories sometimes differ severalfold. On the 67 that all three have, the median errors are 25% in r²SCAN+rVV10, 26% in PBEsol and 19% in RPBE.", "Against 26 measured adsorption energies of metal atoms, nearly all on metals, r²SCAN+rVV10's median error is 26% (0.53 eV; always guessing the measured median gives 15%), and it binds too strongly in 21. That misses our mark of 10%.", "A harder search from other starts, begun on another potential, was made for 24 random cases of this sort. It changed none of 31 barriers by over 0.03 eV, and 2 more had a value in only one of the searches. Rearranged structures are only met by chance, and it met one over 0.1 eV below the usual search's lowest in 1 of those cases. In one its lowest site was 1.6 eV (20%) higher.", "In 15 random cases on flat metals, two more layers with a finer k-mesh and more vacuum changed barriers by a mean of 0.01 eV (2% of their mean size) and at most 0.03 eV, and adsorption energies by a mean of 0.04 eV (1% or less of their mean size) and at most 0.14 eV. In 1 case the larger cell gave no barrier. In one more the two cells' lowest sites were unlike structures, 2.8 eV apart.", "In 11 random cases on flat metals, a wider cell changed barriers by a mean of 0.01 eV (3% of their mean size) and at most 0.07 eV, and adsorption energies by a mean of 0.04 eV (1% of their mean size) and at most 0.11 eV. In one more the two cells' lowest sites were unlike structures, 1.1 eV apart."], "meanings": "An adsorption energy is from the clean slab and the free atom, and is negative where the atom binds. A barrier for hopping is the highest saddle on the lowest route that was found from the adatom's lowest site to a copy of it, less that site's energy. A structure counts as rearranged, and not as a site, if an atom of the slab has left its place, or if the adatom lies over 2 Å below where it would touch the slab from above (by covalent radii).", "energies_eV": {"barrier for hopping, in the easiest direction": {"RPBE": 0.077, "r²SCAN+rVV10": 0.099}, "adsorption energy": {"RPBE": -2.543, "r²SCAN+rVV10": -3.591}}, "rates_per_second": {"about": "At 25, 100, 250 and 400 °C, for crossing one copy of that saddle from the site that its barrier counts from, by transition-state theory with no tunnelling or recrossing. Every method takes RPBE's prefactors, which treat the adatom alone, on a held slab, as a quantum harmonic oscillator. The prefactors haven't been checked against measurements, and an error of 0.1 eV in a barrier changes a rate 49-fold at 25 °C and 5.6-fold at 400 °C.", "hopping, in the easiest direction": {"prefactor": "1.0e12, 1.0e12, 1.0e12, 1.0e12 (from vibrations of 1.3, 1.3 and 3.2 THz at the site, and 1.7 and 3.3 THz across the saddle)", "RPBE": "5.0e10, 9.2e10, 1.8e11, 2.7e11", "r²SCAN+rVV10": "2.1e10, 4.6e10, 1.1e11, 1.8e11"}}, "routes_in_RPBE": {"barrier for hopping, in the easiest direction": "Routes of this height span the whole plane. On the corrected potential one of them has 2 moves, of 1.5 and 1.5 Å, and advances by (-1.3, 2.2) Å."}, "sites_and_saddles_in_RPBE": {"lowest site": {"place": "an fcc hollow (above no atom of the second layer)", "nearest_neighbours_A": "3 Ni at 2.57", "height_over_the_clean_slab's_outermost_atom_A": 2.11, "most_displaced_atom_of_the_slab": "Ni, by 0.04 Å", "adatom's_Bader_charge_e": -0.27, "adatom's_Hirshfeld_moment_muB_along_the_top_layer's": 0.06, "change_in_the_work_function_eV": -0.19, "atoms_around_the_adatom_A": "Au 0.00 0.00 0.00; Ni 0.00 1.49 -2.09; Ni -1.29 -0.74 -2.09; Ni 1.29 -0.75 -2.09; Ni 2.52 1.46 -2.10; Ni 0.00 -2.91 -2.10; Ni -2.52 1.46 -2.10"}, "saddle of the hop": {"energy_over_the_lowest_site_eV": 0.077, "place": "a bridge", "nearest_neighbours_A": "2 Ni at 2.51, 1 Ni at 2.94", "height_over_the_clean_slab's_outermost_atom_A": 2.11, "most_displaced_atom_of_the_slab": "Ni, by 0.07 Å", "adatom's_Bader_charge_e": -0.27, "adatom's_Hirshfeld_moment_muB_along_the_top_layer's": 0.06, "change_in_the_work_function_eV": -0.18, "adatom's_rough_share_of_the_motion_along_the_path": 0.97, "atoms_around_the_adatom_A": "Au 0.00 0.00 0.00; Ni -1.31 0.04 -2.14; Ni 1.32 0.04 -2.14; Ni 0.00 -2.10 -2.05; Ni 0.00 2.21 -2.06; Ni -2.53 -2.14 -2.11; Ni 2.53 -2.14 -2.11; Ni -2.53 2.24 -2.12; Ni 2.53 2.24 -2.12"}, "other site 1": {"energy_over_the_lowest_site_eV": 0.027, "place": "an hcp hollow (above an atom of the second layer)", "nearest_neighbours_A": "2 Ni at 2.57, 1 Ni at 2.58", "height_over_the_clean_slab's_outermost_atom_A": 2.12, "most_displaced_atom_of_the_slab": "Ni, by 0.03 Å", "adatom's_Bader_charge_e": -0.27, "adatom's_Hirshfeld_moment_muB_along_the_top_layer's": 0.06, "change_in_the_work_function_eV": -0.19, "atoms_around_the_adatom_A": "Au 0.00 0.00 0.00; Ni 1.28 0.74 -2.11; Ni -1.28 0.74 -2.11; Ni 0.00 -1.48 -2.11; Ni 0.00 2.91 -2.11; Ni 2.52 -1.46 -2.11; Ni -2.52 -1.46 -2.11; Ni 0.00 0.00 -4.16"}}, "clean_surface": {"work_function_eV": {"RPBE": 4.86, "r²SCAN+rVV10": 4.98}, "top_layer's_d_band_centre_from_the_Fermi_level_eV": {"RPBE": {"Ni": -1.41}}, "largest_Hirshfeld_moment_of_an_atom_muB": {"RPBE": 0.71, "r²SCAN+rVV10": 0.84}}, "free_atom": {"moment_muB": {"RPBE": 1.0, "r²SCAN+rVV10": 1.0}}, "run_times": ["r²SCAN+rVV10 relaxation of a bulk metal in the DFT code (1 atoms): 9 s on 8 vCPUs (AMD EPYC).", "r²SCAN+rVV10 relaxation of a clean slab (64 atoms): 390 s on 16 vCPUs (AMD EPYC).", "RPBE relaxation of a bulk metal in the DFT code (1 atoms): 8 s on 8 vCPUs (AMD EPYC).", "RPBE relaxation of a clean slab, 2 runs (64 atoms): 31 to 157 s each on 16 vCPUs (AMD EPYC).", "search for sites and paths on the learned potential PET-OMat-S v1.0.0 (65 atoms): 66 s on 8 vCPUs (Intel Xeon).", "RPBE single points that steer the search in the DFT code, 3 runs (65 atoms): 137 to 214 s each on 16 vCPUs (AMD EPYC, Intel Xeon 6975P-C).", "search for sites and paths on the learned potential PET-OMat-S v1.0.0, corrected to the DFT points so far, 2 runs (65 atoms): 131 to 192 s each on 8 vCPUs (AMD EPYC).", "RPBE points that settle a minimum, and its search for lower states, in the DFT code, 2 runs (65 atoms): 241 to 295 s each on 16 vCPUs (AMD EPYC 9755, Intel Xeon).", "RPBE points that settle a saddle, and its search for lower states, in the DFT code (65 atoms): 324 s on 16 vCPUs (Intel Xeon).", "RPBE single point of a clean slab, with the search for lower states, in the DFT code (64 atoms): 146 s on 16 vCPUs (AMD EPYC).", "RPBE states of a free atom in the DFT code (1 atoms): 9 s on 8 vCPUs (AMD EPYC).", "RPBE single points for the adatom's vibrations in the DFT code, 2 runs (65 atoms): 311 to 555 s each on 16 vCPUs (AMD EPYC 9755, Intel Xeon).", "r²SCAN+rVV10 single point of a clean slab, with the search for lower states, in the DFT code (64 atoms): 299 s on 16 vCPUs (AMD EPYC).", "r²SCAN+rVV10 states of a free atom in the DFT code (1 atoms): 33 s on 8 vCPUs (AMD EPYC).", "r²SCAN+rVV10 points that settle a minimum, and its search for lower states, in the DFT code, 2 runs (65 atoms): 438 to 797 s each on 16 vCPUs (Intel Xeon).", "r²SCAN+rVV10 points that settle a saddle, and its search for lower states, in the DFT code (65 atoms): 744 s on 16 vCPUs (Intel Xeon)."]}